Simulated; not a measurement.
{"step": "HCl* + O* → OH* + Cl*", "face": "NiAl(100)", "about": "Part of a network of reactions for the thermal atomic layer deposition of NiAl on itself. The slab was cut from the crystal at rev-vdW-DF2's lattice (a = 2.881 Å), and is 8.6 Å thick, with its lowest 57% of atoms held and Al outermost. In rev-vdW-DF2 its surface energy is 26% above that of the lowest face that was tried, (110), at chemical potentials midway between those of the film's equilibria with its two neighbouring solids. In rev-vdW-DF2's tests of this slab with Cl, CO and an adatom, a finer k-mesh than the energies' moved an energy of adsorption by up to 0.02 eV (1.4%), a wider cell (where the site was the same) by 0.007 eV (0.4%), and more held layers by 0.03 eV (1.9%), where the percentages are of those energies' mean size.", "method": "Plane-wave PAW DFT in our DFT code. rev-vdW-DF2 made the structures and vibrations, from starts that learned potentials proposed, and r²SCAN+rVV10, optB88-vdW and RPBE are single points on those structures. optB88-vdW is close kin to rev-vdW-DF2, so their agreement shows little, and RPBE has no dispersion, so it binds large fragments too weakly. A star marks what is adsorbed. Each fragment is alone in its cell on a clean face, where a film that grows is crowded and rough. Energies are electronic, with no zero-point energy unless they say so. The slab is Al48Ni36, with its lowest 48 atoms held, in a cell of 1.00 nm² by 25 Å, with a dipole correction. Its k-mesh is 2×2 shifted for structures and 3×3 shifted for energies, which are extrapolated from a Gaussian smearing of 0.2 eV. Each energy had a search for lower electronic states. rev-vdW-DF2's also tested for a magnet, and the other methods have spin only where it found one. Wavenumbers are with the slab held still, so by the reduced mass the stretch of a bond to one of its atoms is too low, by up to about half where that atom is much the lighter. Reactants and products are each at their lowest found, and apart, from runs that aren't among those timed here. Atoms count as bonded within 1.22 times the sum of their covalent radii plus 0.1 Å, and hollows of different stacking aren't told apart.", "search": "The learned potential PET-MAD began 36 scans and 80 guesses with the bonds half made, and refined the lowest, which it also tried at 24 other places. Another learned potential climbed from 32 copies of the lowest tops. DFT tried 2 of the lowest paths, and a lower one may exist. Moves between sites and conformers are taken to be faster than the step. One calculator jumped between all these structures, which is the likely cause of any warning on its trajectory's energy.", "known_errors": ["Against 15 barriers of small molecules on Ru, Rh, Ir and NiAl, derived from measurements (three are those of functionals that match molecular beams, one of them RPBE), the mean absolute error was 0.41 eV (46% of the mean size) in rev-vdW-DF2, 0.50 (55%) in r²SCAN+rVV10, 0.35 (39%) in optB88-vdW and 0.16 (18%) in RPBE. On average rev-vdW-DF2 put the 7 from the gas 0.56 eV (77%) too low, the 5 splittings on the surface 0.29 eV (31%) too low and the 3 recombinations 0.28 eV (22%) too high. In rev-vdW-DF2, 29 differences between them of over 0.2 eV (0.87 on average) were 58% off, and 86% had the right sign. So rev-vdW-DF2 missed our pass mark (0.2 eV and 25%, with differences under 50% off and 85% right in sign). RPBE met it. Trends between faces are barely tested. No measured case had a halogen, a precursor or a large ligand, or was on Mo or a silicide.", "A random 162 steps were searched again on PET-MAD alone, about three times as hard and from another seed. In rev-vdW-DF2 its top was over 0.1 eV lower (about 14% of a typical barrier) in 24, and that much higher in 11. Only 10 of the lower ones were converged saddles that lead to the products, and those were at most 0.5 eV lower.", "As a test of the program alone, VASP made r²SCAN+rVV10 single points on the same structures for 1099 steps of smaller fragments without spin. Its barriers differed from our DFT code's by a mean 0.004 eV (0.6% of their mean size), and by at most 0.03."], "outcome": "On the lowest proposed path DFT found no saddle, and its start relaxed straight to the products. The top is no stationary point: DFT relaxed it with its reacting coordinates held where PET-MAD's path was highest, and with springs on any other bond within the adsorbate that was about to part.", "rates": {"about": "By transition-state theory, at kT/h over the highest in free energy of the top and the two sides, with no tunnelling, diffusion or count of equivalent paths. Where two fragments meet, a constant is per site, and is to be multiplied by both coverages. The adsorbate's atoms vibrate harmonically on a rigid slab, with imaginary modes and those under 50 cm⁻¹ raised to that, which understates the entropy of what is loosely bound.", "°C": [200, 300, 400], "backward": {"rev-vdW-DF2_zero_point_change_to_the_top_eV": -0.09, "rev-vdW-DF2_prefactor_over_the_top_at_300_°C_per_s": "4.4e+12", "log10_rate_constant_per_s": {"rev-vdW-DF2": [-4.4, -1.4, 0.7], "r²SCAN+rVV10": [-6.7, -3.3, -0.9], "optB88-vdW": [-3.9, -1.0, 1.0], "RPBE": [-2.1, 0.4, 2.3], "range": [4.6, 3.7, 3.2], "range_without_RPBE": [2.8, 2.3, 1.9]}}}, "in_rev-vdW-DF2": {"apart": {"O*": "O to 2 Al", "Cl*": "Cl to 2 Al", "OH*": "O to 2 Al"}, "along_the_path": {"top": {"eV_against_the_top_on_the_structures_mesh": 0.0, "parting_Cl1–H2_Å": 1.36, "forming_H2–O3_Å": 1.5, "bonded": "O to 2 Al"}, "after": {"eV_against_the_top_on_the_structures_mesh": -1.75, "parting_Cl1–H2_Å": 2.3, "forming_H2–O3_Å": 0.99, "bonded": "Cl to 1 Al; O to 2 Al"}}, "at_the_top": {"bonds_to_the_slab_Å": {"O3–Al(s)": [1.78, 1.78]}, "own_bonds_Å": {"Cl1–H2": 1.36}, "bader_charge_e": -1.71, "bader_charges_e": {"Cl1": -0.51, "H2": 0.42, "O3": -1.62}, "work_function_eV": {"clean": 4.22, "with_it": 5.44}, "largest_move_of_a_slab_atom_Å": 0.19, "wavenumbers_cm-1": "34i 29i 135 169 498 550 645 767 1960", "structure_Å": "Cl1 0.00 0.00 4.12; H2 -0.23 -0.06 2.78; O3 -0.43 -0.15 1.29; Al(s) -1.52 0.60 0.11; Al(s) 0.69 -0.88 0.11"}}, "notes": ["HCl* has no energy, as it relaxed to Cl* + H*."], "run_times": ["a search for a fragment's poses with the learned potential PET-MAD (86 atoms): 183 s on 16 vCPUs (Intel Xeon).", "a search for a step's saddles with the learned potential PET-MAD (87 atoms): 1,544 s on 16 vCPUs (AMD EPYC).", "rev-vdW-DF2 search for a saddle and its ends in our DFT code, with the learned potential PET-MAD choosing the steps, 2 runs (87 atoms): 368 to 961 s each on 16 vCPUs (Intel Xeon).", "rev-vdW-DF2 relaxation of a slab in our DFT code (84 atoms): 53 s on 16 vCPUs (Intel Xeon).", "rev-vdW-DF2 single point on a slab in our DFT code, with a search for lower electronic states, 3 runs (84 to 87 atoms): 25 to 516 s each on 16 vCPUs (AMD EPYC, Intel Xeon).", "r²SCAN+rVV10 single point on a slab in our DFT code, with a search for lower electronic states, 2 runs (84 to 87 atoms): 214 to 462 s each on 16 vCPUs (Intel Xeon).", "optB88-vdW single point on a slab in our DFT code, with a search for lower electronic states, 2 runs (84 to 87 atoms): 37 to 82 s each on 16 vCPUs (AMD EPYC, Intel Xeon).", "RPBE single point on a slab in our DFT code, with a search for lower electronic states, 2 runs (84 to 87 atoms): 34 to 58 s each on 16 vCPUs (AMD EPYC, Intel Xeon).", "searches for saddles and their ends with a learned potential, and not DFT (87 atoms): 23 s on one shared H100.", "rev-vdW-DF2 force constants of an adsorbate by finite differences in our DFT code (87 atoms): 299 s on 16 vCPUs (Intel Xeon)."]}